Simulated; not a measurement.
{"title": "Dissociative adsorption, on bare wurtzite ZnO(10-10): ZrCp(NMe₂)₃ dissociates at its bond to NMe₂", "sort": "dissociative adsorption", "process": "Steps of this sort occur in chemical vapour and atomic layer deposition. These molecules and this surface are one of many combinations that were calculated for comparison, and need not be a working process.", "equation": "ZrCp(NMe₂)₃ → Zr(C₅H₅)(NMe₂)₂* + NMe₂*", "notation": "A star marks what is bound to the surface. Cp is cyclopentadienyl and NMe₂ is dimethylamido.", "surface": "bare wurtzite ZnO(10-10)", "molecules": ["ZrCp(NMe₂)₃, (cyclopentadienyl)tris(dimethylamido)zirconium"], "series": [{"series": "on several surfaces: ZrCp(NMe₂)₃ dissociates at its bond to NMe₂", "what_changes": "the surface", "here": "bare wurtzite ZnO(10-10)"}, {"series": "on bare wurtzite ZnO(10-10): a precursor of Zr dissociates at its bond to NMe₂", "what_changes": "the rest of the precursor", "here": "ZrCp(NMe₂)₃"}], "method": {"slab": "The slab was cut from the bulk crystal, with 4 bilayers, of which the lowest 2 are held. Its back is bare and relaxed. The cell has r²SCAN+rVV10's own lattice constants. For this record DFT relaxed all but the 64 held atoms of the slab's 128 (Zn₆₄O₆₄), in a periodic cell of 12.90 by 10.39 Å at 90° (1.34 nm²) that is 30 Å high.", "dft": "Plane-wave PAW DFT in our DFT code, with a cutoff of 540 eV (around which the plane waves fade out), the Γ point alone, Gaussian smearing of 0.01 eV and a dipole correction. Each gas is one molecule in a box, at the same cutoff. Structures were converged on r²SCAN+rVV10's own forces, to 0.03 eV/Å unless a doubt says otherwise, by our optimiser, in which a learned potential only chooses the next point. Each energy is then a single point with a search for lower electronic states, magnetic ones included. The values in HSE06-D3(BJ), rev-vdW-DF2 and RPBE are such single points on r²SCAN+rVV10's structures, and not those methods' own minima or saddles. RPBE has no dispersion term, so can put a state that dispersion binds, as it does a large adsorbed molecule, far too high.", "search": "Paths were searched with the potential PET-MAD (PET-MAD-S 1.6, learned from r²SCAN without spin), with D3(BJ) added. From 8 choices of reacting atoms it relaxed 224 poses with the bonds half made, tried to climb from 36 of them to saddles, and drove the bonds from 20 other starts, and found 24 paths, repeats included. The choices were of these sorts: with the molecule's Zr brought to an O atom bonded to three Zn, and its N to a Zn atom bonded to three O, across the bond between those; with the molecule's Zr brought to an O atom bonded to three Zn, and its N to a Zn atom bonded to three O; with the molecule's Zr brought to an O atom bonded to four Zn, and its N to a Zn atom bonded to three O, across the bond between those. A second learned potential made 188 further searches for saddles and relaxed 200 poses of the adsorbed gas. The path that is given began as the second potential's proposal. 5 of the lowest paths were then tried in DFT. The record gives one that runs downhill from the gas if there is one, and otherwise the lowest, preferring those without side reactions. Each saddle has a negative curvature in DFT, and was followed down on both sides. A lower path, or another reaction altogether, may exist. Any barrier between the gas and the path's start wasn't searched for in DFT.", "warnings": "The optimiser's points go through the program's interface for dynamics, which can warn of a trajectory's energy whenever the search jumps to an unrelated structure. A real change of electronic state at a given structure shows against its single point, and is then listed as a doubt."}, "known_errors": ["This sort of step missed our check against measurements. Against 2 measured activation energies of water's and methanol's sticking on Si(001), with zero-point terms added, r²SCAN+rVV10 was off by 0.45 eV on average (123% of their mean size), and too low in each. On the same structures the error was 0.27 eV (74%) in HSE06-D3(BJ), 0.33 eV (92%) in rev-vdW-DF2, 0.15 eV (40%) in RPBE. An apparent activation energy of sticking is only a rough measure of the saddle's energy from the gas. No precursor was checked.", "In 97 random steps of this kind, searched with one potential, a second search with twice the tries found a path more than 0.1 eV lower, or one with no barrier, in 16, where barriers averaged 0.9 eV. Three slower ones hadn't ended, and neither search can find a mechanism that wasn't among its routes.", "On our structures, mostly of non-metals, VASP's single points repeated 133 of r²SCAN+rVV10's barriers to 0.008 eV on average (1% of their mean size), and 159 reaction energies to 0.012 eV (1%). A finer k-mesh moved such values by under 0.01 eV on average (under 1%), and by 0.17 eV at most.", "Energies are electronic ones, extrapolated to no smearing, with no zero-point, thermal or entropy terms and no spin–orbit coupling. They hold for this slab and coverage, and the slab's size wasn't varied for this case."], "doubts": ["Some of these results are doubtful; see the notes after them."], "reacting_bonds": {"site_and_mechanism": "with the molecule's Zr brought to an O atom bonded to three Zn, and its N to a Zn atom bonded to three O, across the bond between those", "bonds_to_form": ["Zr129–O128", "N150–Zn120"], "bonds_to_break": ["Zr129–N150"], "bonds_free_to_break_or_stay": ["O128–Zn120"]}, "outcome": "Two saddles were found on the path.", "values": [{"quantity": "barrier, for a later part of the step", "definition": "The energy of saddle 1 less that of the adsorbed complex. It's the path's largest rise from a minimum to a later saddle. The path itself starts 0.40 eV above the latter, and no barrier between those two was calculated.", "eV": null}, {"quantity": "saddle's energy from the gas, for a later part of the step", "definition": "The energy of saddle 1 less that of the reactants apart. It's negative where the saddle lies below the gas's level.", "eV": null}, {"quantity": "reverse barrier, for a part of the step", "definition": "The energy of saddle 1 less that of the path's end. It's the largest such rise on the way back from the path's end.", "eV": null}, {"quantity": "adsorption energy", "definition": "The energy of the adsorbed complex less that of the reactants apart. It's negative where the gas binds, before it reacts. Only places near the reacting sites were searched.", "eV": {"r²SCAN+rVV10": -3.15, "HSE06-D3(BJ)": -3.16, "rev-vdW-DF2": -2.58, "RPBE": -0.01}, "agreement": "The slab's 3 methods with dispersion agree on the sign, and span 0.58 eV, or 18% of r²SCAN+rVV10's value."}, {"quantity": "reaction energy", "definition": "The energy of the path's end less that of the reactants apart. It's negative where the step releases energy. The product is the minimum in which this path ends, and may not be the lowest.", "eV": {"r²SCAN+rVV10": -3.36, "HSE06-D3(BJ)": -3.31, "rev-vdW-DF2": -2.73, "RPBE": 0.26}, "agreement": "The slab's 3 methods with dispersion agree on the sign, and span 0.63 eV, or 19% of r²SCAN+rVV10's value. RPBE, without dispersion, has the opposite sign to r²SCAN+rVV10."}, {"quantity": "reaction energy to the lowest product found", "definition": "The same equation's energy, to the lowest product of a separate search over sites and conformers, which a learned potential proposed and DFT relaxed. No path to that product was calculated. This case's series take this value. Its route or site, before it relaxed: with the molecule's Zr brought to an O atom bonded to three Zn, and its N to a Zn atom bonded to three O. In it Zn114 is bonded to O122, O108, O106 and N150; O128 is bonded to Zn104, Zn98, Zr129 and Zn120; N150 is bonded to C151, C149, Zn114 and Zn116.", "eV": {"r²SCAN+rVV10": -4.12, "HSE06-D3(BJ)": -4.09, "rev-vdW-DF2": -3.54, "RPBE": -0.81}, "agreement": "The slab's 3 methods with dispersion agree on the sign, and span 0.58 eV, or 14% of r²SCAN+rVV10's value. RPBE, without dispersion, has the same sign as r²SCAN+rVV10."}], "notes": ["Where two minima follow each other on the path, the saddle between them wasn't located. They can differ in conformation or in bonding.", "No rate is given, since the barrier or the vibrations that were calculated don't support one."], "states": {"about": "All of these are r²SCAN+rVV10's, unless a key names another method. An atom's number is its place in the cell, and a bonded neighbour is any atom within about 1.3 times the sum of the covalent radii, which at a saddle can be a mere contact. Energies count from the surface before the step, with any arriving gas far away. An imaginary wavenumber is from DFT's curvature along a direction that the optimiser's model gave, so its size is a lower limit. A slab's gap and edges are those of the whole thin slab at its k-points, surface states and underside included, so they aren't the material's own. Where a molecule has no bound empty level, its LUMO is a state of its box. The dipole is the whole cell's, and is positive where its positive end is on top.", "in_order": [{"state": "the surface before the step", "is": "a minimum", "lengths_Å": {"O128–Zn120": 1.84}, "bonded_neighbours_Å": {"Zn120": "O128 1.84, O106 1.91, O112 1.91", "O128": "Zn120 1.84, Zn98 1.91, Zn104 1.91"}, "bader_charges_e": {"Zn120": 1.25, "O128": -1.24}, "gap_eV": {"r²SCAN+rVV10": 1.26, "HSE06-D3(BJ)": 2.55}, "band_edges_from_the_vacuum_eV": {"r²SCAN+rVV10": {"highest_filled": -5.89, "lowest_empty": -4.63}, "HSE06-D3(BJ)": {"highest_filled": -6.7, "lowest_empty": -4.15}}, "dipole_e_Å": -0.01}, {"state": "the arriving gas", "is": "a molecule of ZrC₁₁H₂₃N₃", "lengths_Å": {"Zr129–N150": 2.07}, "bonded_neighbours_Å": {"Zr129": "N159 2.06, N141 2.06, N150 2.07, C133 2.54, C134 2.56, C132 2.57, C131 2.59, C130 2.59", "N150": "C149 1.44, C151 1.45, Zr129 2.07"}, "bader_charges_e": {"Zr129": 2.31, "N150": -1.25}, "homo_lumo_gap_eV": {"r²SCAN+rVV10": 3.54, "HSE06-D3(BJ)": 4.41}}, {"state": "the adsorbed complex", "is": "a minimum off the path, the lowest that was found with the gas whole and none of the step's bonds parted, which may lie at another site", "energy_eV": -3.15, "lengths_Å": {"Zr129–N150": 2.43, "Zr129–O128": 2.16, "N150–Zn120": 1.98}, "bonded_neighbours_Å": {"Zn120": "O106 1.95, O112 1.96, O128 2.06, N150 1.98", "O128": "Zn104 2.02, Zn98 2.02, Zn120 2.06, Zr129 2.16", "Zr129": "N159 2.06, N141 2.42, N150 2.43, O128 2.16, C130 2.48, C134 2.51, C131 2.56, C133 2.59, C132 2.63", "N150": "C149 1.47, C151 1.47, Zn120 1.98, Zr129 2.43"}, "bader_charges_e": {"Zn120": 1.25, "O128": -1.32, "Zr129": 2.36, "N150": -1.21, "sum over the atoms from the gas": 0.21}, "gap_eV": {"r²SCAN+rVV10": 1.2, "HSE06-D3(BJ)": 2.22}, "dipole_e_Å": 0.68, "other_bonds_since_the_reactants": "Zn119–N141 formed"}, {"state": "the path's start", "is": "a minimum", "energy_eV": -2.74, "lengths_Å": {"Zr129–O128": 2.26, "N150–Zn120": 3.19, "Zr129–N150": 2.5, "O128–Zn120": 1.92}, "other_bonds_since_the_reactants": "Zn113–N159, Zn114–N150, Zn119–N141 and O122–Zr129 formed, and Zr129–C130, Zr129–C131 and Zr129–C132 parted"}, {"state": "saddle 1", "is": "a saddle", "energy_eV": -2.44, "lengths_Å": {"Zr129–O128": 2.26, "N150–Zn120": 2.55, "Zr129–N150": 2.27, "O128–Zn120": 1.94}, "angles_deg": {"N150–Zr129–O128": 77, "Zn120–O128–Zr129": 113, "Zr129–N150–Zn120": 93, "O128–Zn120–N150": 77}, "imaginary_wavenumber_per_cm": 81, "bonded_neighbours_Å": {"Zn120": "O106 1.91, O112 1.93, O128 1.94", "O128": "Zn120 1.94, Zn98 2.01, Zn104 2.04, Zr129 2.26", "Zr129": "O128 2.26, O122 2.26, N159 2.27, N150 2.27, N141 2.28, C134 2.52, C133 2.61", "N150": "C151 1.47, C149 1.47, Zr129 2.27"}, "bader_charges_e": {"Zn120": 1.28, "O128": -1.3, "Zr129": 2.46, "N150": -1.2, "sum over the atoms from the gas": 0.17}, "gap_eV": {"r²SCAN+rVV10": 1.04, "HSE06-D3(BJ)": 1.8}, "dipole_e_Å": 0.19, "other_bonds_since_the_reactants": "Zn113–N159, Zn119–N141 and O122–Zr129 formed, and Zr129–C130, Zr129–C131 and Zr129–C132 parted"}, {"state": "intermediate 1", "is": "a minimum", "energy_eV": -2.74, "lengths_Å": {"Zr129–O128": 2.16, "N150–Zn120": 2.01, "Zr129–N150": 2.5, "O128–Zn120": 2.05}, "other_bonds_since_the_reactants": "Zn113–N159, Zn119–N141 and O122–Zr129 formed, and Zr129–C130, Zr129–C131 and Zr129–C132 parted"}, {"state": "intermediate 2", "is": "a minimum", "energy_eV": -2.72, "lengths_Å": {"Zr129–O128": 2.21, "N150–Zn120": 1.98, "Zr129–N150": 2.59, "O128–Zn120": 2.05}, "other_bonds_since_the_reactants": "Zn113–N159, Zn119–N141 and O122–Zr129 formed"}, {"state": "saddle 2", "is": "a saddle", "energy_eV": -2.68, "lengths_Å": {"Zr129–O128": 2.21, "N150–Zn120": 1.92, "Zr129–N150": 3.1, "O128–Zn120": 2.08}, "angles_deg": {"N150–Zr129–O128": 64, "Zn120–O128–Zr129": 112, "Zr129–N150–Zn120": 87, "O128–Zn120–N150": 93}, "imaginary_wavenumber_per_cm": 38, "bonded_neighbours_Å": {"Zn120": "N150 1.92, O112 1.96, O106 1.98, O128 2.08", "O128": "Zn98 1.97, Zn104 2.06, Zn120 2.08, Zr129 2.21", "Zr129": "O128 2.21, O122 2.29, N141 2.31, N159 2.36, C134 2.53, C133 2.57, C130 2.61, C132 2.61, C131 2.66", "N150": "C149 1.45, C151 1.45, Zn120 1.92"}, "bader_charges_e": {"Zn120": 1.24, "O128": -1.3, "Zr129": 2.4, "N150": -1.16, "sum over the atoms from the gas": 0.23}, "gap_eV": {"r²SCAN+rVV10": 0.74, "HSE06-D3(BJ)": 1.67}, "dipole_e_Å": 0.6, "other_bonds_since_the_reactants": "Zn113–N159, Zn119–N141 and O122–Zr129 formed"}, {"state": "the path's end", "is": "a minimum", "energy_eV": -3.36, "lengths_Å": {"Zr129–O128": 2.17, "N150–Zn120": 1.92, "Zr129–N150": 4.25, "O128–Zn120": 2.11}, "bonded_neighbours_Å": {"Zn120": "N150 1.92, O106 1.99, O112 2.02, O128 2.11", "O128": "Zn98 1.98, Zn120 2.11, Zn104 2.12, Zr129 2.17", "Zr129": "O122 2.16, O128 2.17, N141 2.29, N159 2.31, C133 2.51, C134 2.51, C130 2.54, C132 2.55, C131 2.57", "N150": "C151 1.42, C149 1.44, Zn120 1.92"}, "bader_charges_e": {"Zn120": 1.25, "O128": -1.3, "Zr129": 2.42, "N150": -1.18, "sum over the atoms from the gas": 0.25}, "gap_eV": {"r²SCAN+rVV10": 0.21, "HSE06-D3(BJ)": 1.19}, "dipole_e_Å": 0.64, "other_bonds_since_the_reactants": "Zn113–N159, Zn119–N141 and O122–Zr129 formed"}]}, "structures": {"about": "Positions in Å of the reacting groups and the atoms that hold them, with the vacuum along +z. The slab is periodic in its plane, so two bonded atoms may be printed a cell apart. The minima and saddles are r²SCAN+rVV10's.", "the path's start": "Zn98 12.90 10.45 14.12; Zn104 9.75 10.37 14.54; O106 12.89 7.12 14.27; O112 9.70 7.14 14.39; Zn113 14.53 12.98 15.33; Zn114 14.36 7.91 15.30; Zn119 11.35 12.97 15.39; Zn120 11.33 7.92 14.98; O122 14.36 9.96 15.37; O128 11.55 9.76 15.48; Zr129 13.06 10.44 17.03; C130 11.43 10.38 20.26; C131 12.29 11.32 20.86; C132 13.57 11.13 20.34; C133 13.52 10.06 19.40; C134 12.16 9.58 19.38; H135 10.37 10.29 20.46; H136 12.01 12.07 21.58; H137 14.46 11.67 20.62; H138 14.40 9.47 19.17; H139 11.80 8.67 18.93; C140 10.05 11.37 17.44; N141 11.37 11.99 17.20; C142 11.39 13.17 18.10; H143 9.87 11.30 18.52; H144 9.24 11.99 17.02; H145 9.97 10.38 17.02; H146 11.51 12.86 19.15; H147 10.44 13.72 18.01; H148 12.17 13.87 17.84; C149 14.81 7.55 17.95; N150 13.64 8.01 17.17; C151 12.59 7.02 17.42; H152 14.59 7.50 19.02; H153 15.12 6.54 17.63; H154 15.66 8.22 17.80; H155 12.79 6.05 16.96; H156 12.43 6.85 18.49; H157 11.60 7.36 17.04; C158 14.56 13.35 18.03; N159 14.55 12.12 17.21; C160 15.81 11.41 17.53; H161 15.58 13.75 18.06; H162 14.23 13.15 19.06; H163 13.95 14.13 17.59; H164 16.68 11.95 17.14; H165 15.93 11.34 18.61; H166 15.85 10.41 17.10", "saddle 1": "Zn98 12.91 10.47 14.13; Zn104 9.72 10.39 14.51; O106 12.90 7.09 14.25; O112 9.78 7.18 14.43; Zn113 14.51 12.97 15.38; Zn114 14.38 7.96 15.09; Zn119 11.30 12.96 15.38; Zn120 11.42 7.96 15.07; O122 14.35 9.87 15.41; O128 11.48 9.87 15.40; Zr129 12.91 10.43 17.06; C130 11.87 10.96 20.36; C131 13.00 11.52 20.94; C132 14.13 10.88 20.40; C133 13.71 9.90 19.49; C134 12.27 9.95 19.45; H135 10.84 11.23 20.59; H136 13.01 12.33 21.66; H137 15.16 11.10 20.66; H138 14.34 9.11 19.12; H139 11.61 9.14 19.14; C140 10.01 11.36 17.50; N141 11.29 12.03 17.21; C142 11.30 13.24 18.07; H143 9.87 11.25 18.58; H144 9.16 11.95 17.12; H145 9.94 10.37 17.04; H146 11.58 13.00 19.10; H147 10.30 13.68 18.08; H148 11.96 14.01 17.68; C149 14.07 7.36 17.54; N150 12.91 8.16 17.13; C151 11.73 7.40 17.54; H152 14.07 7.14 18.62; H153 14.11 6.39 17.03; H154 15.02 7.90 17.35; H155 11.67 6.42 17.02; H156 11.73 7.16 18.61; H157 10.80 7.96 17.35; C158 14.49 13.22 18.09; N159 14.52 12.03 17.21; C160 15.83 11.39 17.47; H161 15.47 13.72 18.06; H162 14.29 12.94 19.13; H163 13.76 13.94 17.76; H164 16.66 12.01 17.09; H165 15.99 11.28 18.55; H166 15.93 10.41 17.01", "saddle 2": "Zn98 12.91 10.39 14.24; Zn104 9.75 10.36 14.53; O106 12.91 7.16 14.27; O112 9.78 7.18 14.39; Zn113 14.46 12.99 15.22; Zn114 14.45 7.93 15.05; Zn119 11.30 12.94 15.36; Zn120 11.37 7.86 15.31; O122 14.28 9.76 15.64; O128 11.49 9.92 15.53; Zr129 12.79 10.48 17.23; C130 12.45 11.04 19.75; C131 13.84 10.98 19.62; C132 14.20 9.66 19.27; C133 13.02 8.90 19.24; C134 11.92 9.75 19.49; H135 11.88 11.92 20.02; H136 14.52 11.79 19.79; H137 15.20 9.29 19.11; H138 12.97 7.84 19.09; H139 10.89 9.46 19.54; C140 9.89 11.41 17.47; N141 11.16 12.12 17.26; C142 11.00 13.35 18.07; H143 9.69 11.29 18.54; H144 9.04 11.98 17.06; H145 9.86 10.43 17.00; H146 10.71 13.11 19.10; H147 10.19 13.96 17.65; H148 11.89 13.96 18.09; C149 12.73 6.41 17.35; N150 11.83 7.54 17.15; C151 10.62 7.29 17.91; H152 12.91 6.20 18.41; H153 12.34 5.49 16.90; H154 13.72 6.59 16.90; H155 10.12 6.35 17.61; H156 10.83 7.19 18.99; H157 9.91 8.11 17.78; C158 14.26 13.49 17.81; N159 14.41 12.20 17.10; C160 15.77 11.71 17.40; H161 15.20 14.05 17.74; H162 14.01 13.38 18.87; H163 13.51 14.11 17.34; H164 16.52 12.39 16.97; H165 15.98 11.68 18.47; H166 15.95 10.72 17.00", "the path's end": "Zn98 12.85 10.41 14.11; Zn104 9.78 10.31 14.51; O106 12.79 7.20 14.46; O112 9.71 7.17 14.29; Zn113 14.53 13.08 15.28; Zn114 14.43 7.98 14.97; Zn119 11.28 12.98 15.44; Zn120 11.20 7.74 15.52; O122 14.38 9.86 15.40; O128 11.58 9.82 15.51; Zr129 13.03 10.59 16.93; C130 12.64 10.17 19.40; C131 14.04 10.24 19.27; C132 14.46 9.15 18.47; C133 13.31 8.41 18.12; C134 12.18 9.04 18.70; H135 12.02 10.86 19.95; H136 14.68 10.99 19.70; H137 15.47 8.94 18.17; H138 13.28 7.49 17.54; H139 11.17 8.68 18.54; C140 10.08 11.33 17.56; N141 11.33 12.07 17.29; C142 11.33 13.16 18.29; H143 10.01 11.07 18.62; H144 9.20 11.95 17.33; H145 10.01 10.42 16.98; H146 11.61 12.81 19.29; H147 10.33 13.59 18.36; H148 11.99 13.97 18.00; C149 10.76 5.99 17.83; N150 10.42 7.25 17.21; C151 9.04 7.55 17.44; H152 10.66 6.05 18.93; H153 10.14 5.16 17.48; H154 11.80 5.72 17.60; H155 8.31 6.90 16.86; H156 8.74 7.34 18.48; H157 8.80 8.60 17.24; C158 14.50 13.44 18.02; N159 14.62 12.25 17.14; C160 15.98 11.74 17.36; H161 15.44 14.00 18.01; H162 14.28 13.16 19.06; H163 13.74 14.12 17.66; H164 16.73 12.48 17.04; H165 16.18 11.57 18.43; H166 16.17 10.81 16.83"}, "notes_on_the_results": {"doubts": ["Off the path, the search met a minimum at -3.22 eV in r²SCAN+rVV10, in which bonds have already changed (Zr129–N159 parted). So there may be an easier way, and no value counts from it.", "The path's start lies 0.40 eV above the adsorbed complex. No path up to it was converged, so a higher saddle may lie there. Or a much easier way may start from that complex.", "At the path's start Zr129–N150 parted already. No saddle was located for that, and one may lie higher.", "Another proposed path, which might be lower, came to nothing in DFT. The path has a hump, at which no saddle was found.", "In saddle 1 the molecule comes within 2.9 Å of its periodic image, so the values are those of a crowded layer.", "The path starts where Zr129–C130, Zr129–C131 and Zr129–C132 parted already. No path up to there was converged, so a higher saddle may come first."]}, "run_times": ["search for the step's paths with the learned potential PET-MAD and D3(BJ) (166 atoms): 9,821 s on 16 vCPUs (AMD EPYC).", "first guesses at the step's saddles with the learned potential PET-MAD and D3(BJ) (166 atoms): 801 s on 16 vCPUs (AMD EPYC).", "searches for saddles and their ends with a learned potential, and not DFT, 3 runs (166 atoms): 46 to 284 s each on one shared H100.", "turning groups about their bonds, with no energies: 4 s on 4 vCPUs (AMD EPYC).", "relaxations with a learned potential, and not DFT, 2 runs (166 atoms): 45 to 83 s each on one shared H100.", "checks of the proposed structures with the learned potential PET-MAD and D3(BJ), 2 runs (166 atoms): 35 to 3,233 s each on 8 vCPUs (AMD EPYC, Intel Xeon).", "r²SCAN+rVV10 relaxation in our DFT code, with the learned potential PET-MAD choosing the steps, 6 runs (128 to 166 atoms): 51 to 185 s each on 16 vCPUs (AMD EPYC).", "r²SCAN+rVV10 single point in our DFT code, with a search for lower electronic states, 12 runs (128 to 166 atoms): 102 to 350 s each on 16 vCPUs (AMD EPYC, AMD EPYC 9755, Intel Xeon, Intel Xeon 6975P-C).", "r²SCAN+rVV10 relaxation of a molecule in our DFT code, with the learned potential PET-MAD choosing the steps (38 atoms): 38 s on 16 vCPUs (AMD EPYC).", "r²SCAN+rVV10 single point of a molecule in our DFT code, with a search for lower electronic states (38 atoms): 39 s on 16 vCPUs (AMD EPYC).", "r²SCAN+rVV10 search for saddles and their ends in our DFT code, with the learned potential PET-MAD choosing the steps, 3 runs (166 atoms): 1,437 to 9,745 s each on 16 vCPUs (AMD EPYC, Intel Xeon).", "search for the lowest product with the learned potential PET-MAD and D3(BJ) (166 atoms): 1,031 s on 16 vCPUs (AMD EPYC).", "rev-vdW-DF2 single point in our DFT code, with a search for lower electronic states, 2 runs (128 to 166 atoms): 44 to 106 s each on 16 vCPUs (AMD EPYC, Intel Xeon).", "RPBE single point in our DFT code, with a search for lower electronic states, 2 runs (128 to 166 atoms): 87 to 93 s each on 16 vCPUs (AMD EPYC, Intel Xeon).", "HSE06-D3(BJ) single point in our DFT code, with a search for lower electronic states, 2 runs (128 to 166 atoms): 14 to 18 s each on one H100.", "rev-vdW-DF2 single point of a molecule in our DFT code, with a search for lower electronic states (38 atoms): 43 s on 16 vCPUs (Intel Xeon).", "RPBE single point of a molecule in our DFT code, with a search for lower electronic states (38 atoms): 23 s on 16 vCPUs (Intel Xeon).", "HSE06-D3(BJ) single point of a molecule in our DFT code, with a search for lower electronic states (38 atoms): 10 s on one H200.", "rev-vdW-DF2 single points on 4 structures in our DFT code, with a search for lower electronic states (166 atoms): 583 s on 16 vCPUs (AMD EPYC 9755).", "RPBE single points on 4 structures in our DFT code, with a search for lower electronic states (166 atoms): 197 s on 16 vCPUs (AMD EPYC).", "HSE06-D3(BJ) single points on 4 structures in our DFT code, with a search for lower electronic states (166 atoms): 79 s on one H100.", "r²SCAN+rVV10 force constants by finite differences in our DFT code, 6 runs (38 to 166 atoms): 324 to 1,100 s each on 16 vCPUs (AMD EPYC)."]}